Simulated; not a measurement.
{"material": "amorphous C₃₅Si₃₄N₃₁ at 2.934 g/cm³", "family": "covalent amorphous films", "design": {"base": "C", "second": "Si", "second_percent": 34, "third": "N", "third_percent": 31, "fourth": null, "fourth_percent": 0, "packing": 98}, "nominal_atomic_percent": {"C": 35.0, "N": 31.0, "Si": 34.0}, "method": "One cell of this glass, which learned potentials quenched from the melt and DFT then relaxed. One cell's values scatter about the glass's. Springs hindered gas molecules from forming while it was hot, and where there is Si they also hinder any O from bonding to C or H. The density is an input. So fast a quench leaves far more dangling bonds than a real film has, and the composition may really crystallise or unmix. VASP then calculated the cells in r²SCAN+rVV10 at one k-point, without spin. A cell counts as relaxed if no force is over 0.15 eV/Å. A learned potential proposes how the ions follow a strain or a field, and directions in which it slides are pinned. That can leave one cell's modulus a fifth too high. The moduli are Voigt's averages, an upper bound. Neighbours are counted within 0.4 Å of the sum of their covalent radii but not across four-membered rings, and their means are over the atoms other than hydrogen. The mean bond length averages each kind of bond's median, and leaves out bonds to hydrogen. The formation energy is from the elements' crystals and molecules, whose runs had their own cutoff and k-meshes, with no correction. The electrons' responses are plain r²SCAN's. The spectrum is of independent electrons on a finer mesh, with the empty bands raised by HSE06's shift. The index is at 633 nm, from ε∞ in a finite field, with that spectrum's dispersion. A defect's absorption can pull a cell's index below √ε∞.", "check_against_measurements": {"summary": "Against measurements on deposited films, at their measured densities, this method's mean error, and its root-mean-square error in a change, were: Young's modulus 15% high and 31% (9 cases, and 4 with no value); index 31% high and 76% (10 cases, and 7 with no value); dielectric constant κ 4% low and 23% (13 cases, and 1 with no value). Over amorphous materials of all sorts, they were 1% high and 2% for 50 bond lengths, and 1% high and 13% for 53 coordination numbers. The index did no better than predicting no change. No formation energy or thermal conductivity was compared.", "properties": {"Young's modulus": {"bar": "missed, with an error in a change of 31%, against a bar of 22% and 143% for predicting no change", "least_change_taken_as_resolved": "37%"}, "dielectric constant κ": {"bar": "missed, with an error in a change of 23%, against a bar of 15% and 40% for predicting no change", "least_change_taken_as_resolved": "27%"}, "mean bond length": {"bar": "missed, with an error in a change of 2.7% among films, against a bar of 2% and 22% for predicting no change", "least_change_taken_as_resolved": "4%"}, "mean coordination number": {"bar": "missed, with an error in a change of 13% (15% among films), against a bar of 10% and 69% for predicting no change", "least_change_taken_as_resolved": "17%"}}, "failed": {"refractive index": "an error in a change of 76%, against a bar of 3.5% and 18% for predicting no change"}}, "atoms_in_the_cell": {"C": 36, "N": 32, "Si": 35}, "density_g_per_cm3": 2.934, "youngs_modulus_gpa": 269.356, "mean_coordination": 3.437, "mean_bond_length_angstrom": 1.722, "formation_energy_ev_per_atom": -0.307, "pressure_gpa": -1.29, "bulk_modulus_gpa": 182.56, "shear_modulus_gpa": 107.391, "failures": [], "structure_from_the_learned_potential": {"cubic_cell_side_angstrom": 10.179, "positions_angstrom": {"C": [[3.969, 10.015, 5.003], [6.866, 7.897, 8.022], [4.121, 1.135, 0.31], [8.728, 10.15, 4.706], [2.916, 8.82, 5.396], [5.126, 2.702, 3.576], [5.134, 1.566, 9.86], [9.468, 3.222, 3.816], [4.223, 8.439, 2.671], [8.006, 3.196, 4.088], [2.621, 2.633, 2.628], [9.167, 8.822, 5.33], [6.527, 7.443, 4.426], [7.222, 0.29, 4.659], [0.056, 2.077, 3.683], [6.116, 2.084, 9.162], [5.72, 8.485, 7.237], [5.28, 5.601, 9.484], [6.116, 3.477, 8.845], [1.372, 9.144, 5.398], [4.956, 4.297, 9.04], [1.437, 1.942, 3.224], [1.694, 7.7, 2.964], [0.365, 7.789, 3.419], [1.956, 0.836, 3.903], [0.252, 8.357, 4.647], [7.954, 7.257, 7.526], [3.377, 0.824, 4.009], [3.241, 8.089, 6.66], [3.82, 1.968, 3.337], [3.432, 3.796, 9.07], [9.864, 0.762, 4.39], [3.317, 8.768, 1.726], [0.996, 0.165, 4.63], [4.488, 7.801, 7.245], [1.948, 8.382, 1.814]], "N": [[5.447, 1.949, 6.324], [8.321, 5.349, 9.745], [7.575, 1.548, 2.039], [1.456, 2.014, 9.808], [3.022, 1.241, 7.557], [3.375, 3.674, 5.946], [9.401, 5.754, 2.136], [0.326, 0.401, 7.8], [6.648, 4.332, 1.539], [9.854, 7.743, 0.271], [9.917, 0.352, 0.878], [5.715, 9.864, 7.149], [8.102, 1.126, 7.248], [8.922, 2.323, 9.125], [8.692, 4.177, 7.067], [7.465, 9.921, 10.014], [5.49, 9.11, 2.671], [1.546, 4.987, 3.846], [0.398, 7.772, 7.809], [6.806, 7.242, 0.957], [0.88, 2.991, 7.186], [4.847, 8.542, 9.724], [8.848, 5.77, 4.914], [2.692, 6.66, 8.974], [8.243, 8.824, 2.345], [1.626, 4.884, 0.999], [9.474, 3.339, 1.177], [0.431, 5.201, 9.009], [3.771, 6.134, 4.768], [6.104, 4.696, 5.638], [1.478, 5.604, 6.578], [2.105, 9.533, 9.602]], "Si": [[5.47, 5.875, 4.476], [9.684, 1.88, 7.524], [3.22, 7.572, 3.98], [2.558, 4.496, 2.443], [7.941, 3.989, 8.66], [1.787, 0.692, 8.637], [6.751, 5.624, 0.376], [7.831, 4.448, 5.46], [10.069, 1.979, 0.31], [9.971, 5.074, 3.691], [1.925, 7.071, 7.487], [5.014, 3.314, 5.424], [6.773, 7.969, 2.528], [3.669, 9.55, 0.195], [4.328, 0.657, 6.625], [0.174, 9.151, 6.839], [7.949, 3.275, 2.027], [9.382, 7.493, 1.995], [9.974, 4.922, 0.67], [4.355, 7.044, 8.94], [2.184, 5.172, 9.581], [5.181, 4.426, 2.614], [8.116, 7.269, 5.541], [5.758, 9.244, 4.396], [9.433, 6.909, 8.865], [6.861, 1.797, 3.618], [2.513, 5.06, 5.281], [0.275, 4.581, 7.333], [7.601, 1.083, 8.931], [2.9, 2.551, 0.406], [0.809, 9.081, 0.505], [6.763, 0.843, 6.332], [8.27, 0.071, 1.378], [6.547, 8.453, 9.819], [2.691, 2.956, 7.395]]}}, "structure_relaxed_by_dft": {"cubic_cell_side_angstrom": 10.179, "positions_angstrom": {"C": [[3.983, 9.944, 5.068], [6.886, 7.893, 8.012], [4.148, 1.175, 0.325], [8.73, 10.144, 4.733], [2.92, 8.78, 5.393], [5.127, 2.681, 3.59], [5.149, 1.528, 9.801], [9.471, 3.247, 3.91], [4.223, 8.462, 2.656], [7.976, 3.209, 4.065], [2.588, 2.697, 3.042], [9.167, 8.81, 5.352], [6.53, 7.425, 4.408], [7.225, 0.27, 4.682], [0.065, 2.115, 3.88], [6.148, 2.111, 9.163], [5.748, 8.513, 7.228], [5.286, 5.604, 9.423], [6.114, 3.478, 8.765], [1.367, 9.082, 5.425], [4.944, 4.326, 8.922], [1.47, 2.016, 3.521], [1.686, 7.715, 2.952], [0.357, 7.779, 3.422], [1.977, 0.819, 4.083], [0.24, 8.324, 4.649], [7.959, 7.221, 7.531], [3.392, 0.775, 4.123], [3.263, 8.04, 6.642], [3.806, 1.955, 3.486], [3.43, 3.842, 8.9], [9.857, 0.756, 4.464], [3.309, 8.812, 1.73], [1.004, 0.131, 4.7], [4.488, 7.829, 7.248], [1.934, 8.414, 1.824]], "N": [[5.444, 1.948, 6.314], [8.333, 5.317, 9.759], [7.581, 1.518, 2.055], [1.507, 2.043, 9.804], [3.005, 1.258, 7.537], [3.356, 3.673, 5.874], [9.363, 5.749, 2.125], [0.343, 0.39, 7.806], [6.632, 4.309, 1.521], [9.851, 7.743, 0.249], [9.93, 0.364, 0.871], [5.738, 9.896, 7.198], [8.118, 1.143, 7.256], [8.96, 2.345, 9.12], [8.667, 4.195, 7.047], [7.478, 9.921, 10.018], [5.498, 9.119, 2.651], [1.519, 5.036, 3.759], [0.401, 7.74, 7.806], [6.791, 7.226, 0.941], [0.859, 2.987, 7.148], [4.842, 8.563, 9.73], [8.829, 5.772, 4.912], [2.674, 6.675, 8.966], [8.249, 8.806, 2.33], [1.578, 4.912, 0.936], [9.486, 3.32, 1.212], [0.399, 5.218, 8.939], [3.767, 6.117, 4.706], [6.085, 4.715, 5.622], [1.467, 5.588, 6.517], [2.108, 9.536, 9.594]], "Si": [[5.475, 5.865, 4.421], [9.706, 1.862, 7.524], [3.22, 7.567, 3.956], [2.559, 4.373, 2.318], [7.943, 3.981, 8.639], [1.804, 0.723, 8.655], [6.74, 5.6, 0.35], [7.809, 4.442, 5.443], [10.122, 2.0, 0.315], [9.954, 5.073, 3.685], [1.919, 7.027, 7.456], [5.008, 3.319, 5.416], [6.774, 7.958, 2.511], [3.674, 9.606, 0.191], [4.33, 0.659, 6.656], [0.172, 9.129, 6.869], [7.949, 3.252, 2.043], [9.387, 7.477, 1.973], [9.94, 4.905, 0.671], [4.332, 7.064, 8.956], [2.148, 5.171, 9.517], [5.17, 4.354, 2.581], [8.106, 7.258, 5.539], [5.765, 9.211, 4.409], [9.46, 6.87, 8.868], [6.851, 1.774, 3.632], [2.487, 5.044, 5.19], [0.248, 4.577, 7.267], [7.618, 1.099, 8.943], [3.022, 2.729, 0.287], [0.8, 9.102, 0.488], [6.774, 0.86, 6.342], [8.282, 0.068, 1.39], [6.551, 8.46, 9.819], [2.678, 2.98, 7.328]]}}, "run_times": ["melt and quenches on learned NEPs in LAMMPS, and an anneal on PET-MAD-S 1.6, 6 runs (97 to 103 atoms): 3,678 to 5,782 s each on 4 vCPUs (AMD EPYC).", "r²SCAN+rVV10 relaxation in VASP, 5 runs (97 to 103 atoms): 278 to 6,957 s each on 16 vCPUs (AMD EPYC, Intel Xeon).", "r²SCAN response to a field in VASP, 3 runs (97 to 103 atoms): 747 to 3,197 s each on 16 vCPUs (AMD EPYC, Intel Xeon).", "r²SCAN+rVV10 force constants in VASP, 3 runs (97 to 103 atoms): 873 to 1,123 s each on 16 vCPUs (AMD EPYC).", "r²SCAN+rVV10 elastic constants in VASP, 5 runs (97 to 103 atoms): 711 to 1,018 s each on 16 vCPUs (AMD EPYC, Intel Xeon).", "HSE06 levels in VASP, 3 runs (97 to 103 atoms): 72 to 930 s each on 16 vCPUs (AMD EPYC, Intel Xeon).", "r²SCAN optical spectrum in VASP, 3 runs (97 to 103 atoms): 380 to 547 s each on 16 vCPUs (AMD EPYC, Intel Xeon)."]}